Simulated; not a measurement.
{"formula": "TiS2", "space_group": "P-3m1", "property": "point defect", "of": {"defect": "Al on Ti's site"}, "method": {"name": "DD-RSH-CAM supercell at one k-point, with the atoms held where r²SCAN+rVV10 left them after a search in PBEsol, and corrected for its size", "program": "VASP 6.6.1, with our DFT code for the band gap and the permittivities, and pydefect 0.10.1 for the correction", "known_error": "Four deep acceptors' levels were 0.4 to 1.2 eV deeper than measured."}, "notes": ["Charges from +1 to −1 were calculated, in a supercell of 54 atoms whose images lie 10.2 Å apart. There, at one mean-value k-point, away from Γ, VASP relaxed seven defect structures with PBEsol, and then, with r²SCAN+rVV10, the best at each charge that the defect held. A relaxation stops, often at its first step in the second functional, once it is predicted to gain under 4 meV more in the first or 8 meV in the second, and that gain is counted. One that runs out of steps may have up to 50 meV left. The size correction (after Kumagai and Oba) uses a static permittivity of 9 to 163 by axis.", "Only the nearest neighbours are listed, so longer bonds may be left out."], "caution": "Some of these results are doubtful; see the notes after them.", "structure": {"cell": {"a": 3.411, "c": 5.74}, "sites": [["Ti", "1a", 0, 0, 0], ["S", "2d", "1/3", "2/3", 0.2448]], "relaxed_in": "r²SCAN+rVV10", "starting_structure": "a measured one from the Crystallography Open Database"}, "values": {"host_band_gap_eV": 0.63, "stable_charges": [0, -1], "further_charges_may_be_stable": true, "transition_levels": [{"charges": "0/-1", "above_valence_band_eV": null, "below_conduction_band_eV": null}]}, "ground_state": {"method": "r²SCAN+rVV10", "program": "our DFT code", "energy_above_hull_meV_per_atom": 0, "magnetic_order": "none"}, "notes_on_the_results": {"notes": ["VASP then ran DD-RSH-CAM on two of the defect's structures and on the perfect cell, with the atoms held. Those are the states that were stable in r²SCAN or might become so, and the hybrid hasn't tested any other charge. The valence-band top is the perfect cell's highest level, moved by r²SCAN's step from its k-point to the true top, and the gap of 0.6 eV is DD-RSH-CAM's by our DFT code. DD-RSH-CAM's share of exact exchange falls from 100% at short range to 6% at long range, which is the inverse of the crystal's electronic permittivity, and is half way between at 0.4 Å. Where a band edge is made of d levels whose shell isn't full, DD-RSH-CAM's gap can be far too wide: by 1 to 3 eV in the monoxides from MnO to NiO (Liu et al., 2020, J. Phys.: Condens. Matter 32, 015502). In our tests it is 0.7 eV too wide in TiO₂, whose shell is empty, and in LiCoO₂, whose cobalt has no moment, it is 6.5 eV where HSE06 gives 4.2.", "As the Fermi level rises through the gap, the defect's charge goes from 0 to −1. (0/−1) isn't settled: at a charge of 0, not every starting structure settled in the search for a distortion that traps its hole. It isn't known whether the defect can turn positive.", "Counting from the valence-band top, the study from r²SCAN+rVV10's energies, in HSE06's gap of 0.6 eV, has (0/−1) not settled.", "At a charge of −1, it has 6 S at 2.40 Å, where Ti had 6 S at 2.42 Å.", "These further numbers aren't settled. By DD-RSH-CAM's own states, at 0 and −1, (0/−1) lies 0.25 eV inside the valence band. The energy of so spread a hole depends on the cell. At its one k-point, the perfect crystal's highest filled level lies 0.41 eV below the valence-band top, and the hole gains up to 0.12 eV by exchange with itself.", "The remaining notes are on the crystal's structure and ground state.", "In r²SCAN+rVV10, a gap as narrow as this crystal's is often half the real one, or less."]}, "run_times": {"this_property": ["Our DFT code, r²SCAN DFPT permittivity and Born charges with their ground state (3 atoms, 847 k-points, 1,372-point k-mesh for the density and further k-points of its own for the field's response): 52 s on 4 vCPUs (AMD EPYC).", "Our DFT code, RPA@r²SCAN dielectric matrix at one q-point with its ground state (3 atoms, 9 k-points, 519 empty bands, 150 eV screening cutoff): 3 s on 4 vCPUs (AMD EPYC).", "Our DFT code, DD-RSH-CAM single point, 2 runs (3 atoms, 288 k-points): 14 to 20 s each on 16 vCPUs (AMD EPYC).", "Our DFT code, DD-RSH-CAM's screened stand-in single point with band energies (3 atoms, 288 k-points, bands at 3 k-points): 28 s on 16 vCPUs (AMD EPYC).", "Our DFT code, r²SCAN single point, 2 runs (3 atoms): 4 s (196 k-points) and 5 s (847 k-points) on 4 vCPUs (AMD EPYC).", "Our DFT code, r²SCAN single point with band energies, 4 runs (3 atoms): from 4 s (450 k-points, bands at 6 k-points) to 6 s (450 k-points, bands at 232 k-points) on 4 vCPUs (AMD EPYC), summing to 20 s.", "Our DFT code, HSE06 single point with band energies (3 atoms, 288 k-points, bands at 3 k-points): 19 s on 16 vCPUs (AMD EPYC).", "Our DFT code, HSE06 single point (3 atoms, 288 k-points): 8 s on 16 vCPUs (AMD EPYC).", "Our DFT code, r²SCAN DFPT Γ-point phonons, permittivity and Born charges with their ground state (3 atoms, 847 k-points, 1,372-point k-mesh for the density and further k-points of its own for the field's response): 27 s on 16 vCPUs (AMD EPYC).", "pydefect, finite-size charge corrections, 7 runs: 3 to 4 s each on 4 vCPUs (AMD EPYC), summing to 25 s.", "Its runs, timed or not, include those on the perfect crystal, and the semilocal search for the defect's structures."]}}